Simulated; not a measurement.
{"material": "amorphous Hf₀.₇Ga₀.₃O₁.₈₅ on Ga₂AsP", "family": "amorphous insulators on silicon, germanium and other cubic channels", "design": {"channel": "Ga2AsP", "host": "Hf", "guest": "Ga", "share": 0.3, "nitrogen": 0}, "what": "one periodic stack of amorphous Hf₀.₇Ga₀.₃O₁.₈₅ and Ga₂AsP(001), with two interfaces", "formula": "Ga62Hf32As20O97P20", "method": "A stack is periodic, with two abrupt interfaces on Ga₂AsP(001), and has no native oxide, interlayer, hydrogen or fixed charge. Both of the channel's faces end in Ga. The insulator has just enough extra anions to take the electrons of the faces' cut bonds. The channel is an unstrained, ordered cell of eight atoms, and not a random alloy. The insulator was melted and quenched between the faces by the learned potential PET-MAD, with every mass set to 25 u, under restraints that keep the channel whole, its back bonds free of anions, the anions apart and the film unpolarised. Then r²SCAN relaxed it for up to about eight steps at one k-point, with the channel's inner planes held, and lined up the two sides by the potentials at their atoms. The insulator's edges are medians over 6 cells of the glass alone, which PET-MAD quenched and r²SCAN relaxed. They are from PBE0 with 1/ε∞ of exact exchange, in one snapshot of PET-MAD's zero-point and 300 K vibrations. The channel's edges are HSE06's at r²SCAN's lattice, with the valence edge raised as spin–orbit coupling raises r²SCAN's. The code is our DFT code, but for the channel's lattice and spin–orbit shift and the glass's ε∞, which are VASP's.", "check_against_measurements": {"summary": "This method failed its check, against internal photoemission from one group on 12 channels and photoemission from seven groups on silicon. Between channels, a change in the insulator's conduction edge over the channel's valence edge was 0.68 eV off (root mean square), where 0.5 was allowed and predicting no change gives 0.70. A change of insulator was 0.69 eV off for electrons, against 0.64, and 0.87 for holes, against 0.92. Without silica, both were about twice as far off as predicting no change. Against internal photoemission, the conduction edges of insulators other than silica lay 0.5 eV too low on silicon, on average, and 0.5 eV too high on germanium. Barriers for holes were 0.7 eV too high on average, and Al₂O₃'s and HfO₂'s on silicon 0.9 to 2.3 eV too high. Nine of the alloy channels weren't compared, SiGe among them. The channel's gap, which the barrier for electrons subtracts, is unchecked, as are the density, the permittivity and the bonds.", "properties": {}}, "caveats": ["The potential feels no long-range field, and it sets where the ions near the interface end up, and so the interface's dipole. Melting eight pairs again in r²SCAN moved their mean barriers by up to 0.7 eV, and the standard errors leave that out.", "A stack has a gap if r²SCAN gives it over 0.3 eV at its one k-point. The others are averaged in, and the mean is unsound if they are the majority.", "By our own rule, a cell is partly crystallised if its cations' strongest Bragg peak is over half a perfect crystal's. Glassy ones have 0.15 to 0.4 of it, and some lie between.", "The hybrid's gaps of these glasses can miss those of real films by about 2 eV either way. Silica's is 9.9 eV against a measured 8.9 (Afanas'ev and Stesmans, 2000)."], "this_stack": {"electron_barrier_ev": 1.6, "hole_barrier_ev": 2.553, "r2scan_gap_at_one_k_point_ev": 1.932}, "mean_of_all_stacks": {"electron_barrier_ev": 1.272, "hole_barrier_ev": 2.881, "percent_with_a_gap": 100.0}, "partly_crystallised": false, "strongest_bragg_peak_of_the_cations": 0.22, "mean_atom_of_the_channel_faces": {"bonds_to_insulator_anions": 1.812, "bonds_to_insulator_cations": 0.062, "bonds_along_the_face": 0.0, "share_with_under_four_bonds": 0.188}, "largest_force_left_ev_angstrom": 0.065, "quench_ps": 13.8, "structure_from_learned_potential": {"lattice_angstrom": [[11.115, 0.0, 0.0], [0.0, 11.115, 0.0], [0.0, 0.0, 31.421]], "sites_fractional": [["Ga", 0.0394, 0.0426, 0.4506], ["Ga", 0.2399, 0.2539, 0.4361], ["Ga", 0.9925, 0.4978, 0.4388], ["Ga", 0.2978, 0.8037, 0.4339], ["Ga", 0.4981, 0.0007, 0.439], ["Ga", 0.698, 0.2028, 0.4335], ["Ga", 0.4779, 0.4589, 0.4447], ["Ga", 0.7251, 0.7422, 0.4431], ["P", 0.1175, 0.3813, 0.3957], ["As", 0.3712, 0.127, 0.3949], ["P", 0.1246, 0.886, 0.4027], ["As", 0.3767, 0.62, 0.4027], ["P", 0.6189, 0.3697, 0.3975], ["As", 0.878, 0.119, 0.4025], ["P", 0.6208, 0.8719, 0.3966], ["As", 0.8698, 0.6312, 0.3983], ["Ga", 0.9979, 0.2483, 0.3542], ["Ga", 0.2443, 0.0014, 0.3531], ["Ga", 0.0063, 0.7525, 0.3552], ["Ga", 0.2449, 0.505, 0.3542], ["Ga", 0.5008, 0.247, 0.3518], ["Ga", 0.7463, 0.9954, 0.3548], ["Ga", 0.5039, 0.746, 0.354], ["Ga", 0.746, 0.4999, 0.3541], ["P", 0.125, 0.125, 0.3095], ["As", 0.375, 0.375, 0.3095], ["P", 0.125, 0.625, 0.3095], ["As", 0.375, 0.875, 0.3095], ["P", 0.625, 0.125, 0.3095], ["As", 0.875, 0.375, 0.3095], ["P", 0.625, 0.625, 0.3095], ["As", 0.875, 0.875, 0.3095], ["Ga", 0.0044, 0.0, 0.2653], ["Ga", 0.2456, 0.25, 0.2653], ["Ga", 0.0044, 0.5, 0.2653], ["Ga", 0.2456, 0.75, 0.2653], ["Ga", 0.5044, 0.0, 0.2653], ["Ga", 0.7456, 0.25, 0.2653], ["Ga", 0.5044, 0.5, 0.2653], ["Ga", 0.7456, 0.75, 0.2653], ["P", 0.125, 0.375, 0.2211], ["As", 0.375, 0.125, 0.2211], ["P", 0.125, 0.875, 0.2211], ["As", 0.375, 0.625, 0.2211], ["P", 0.625, 0.375, 0.2211], ["As", 0.875, 0.125, 0.2211], ["P", 0.625, 0.875, 0.2211], ["As", 0.875, 0.625, 0.2211], ["Ga", 0.0044, 0.25, 0.1769], ["Ga", 0.2456, 0.0, 0.1769], ["Ga", 0.0044, 0.75, 0.1769], ["Ga", 0.2456, 0.5, 0.1769], ["Ga", 0.5044, 0.25, 0.1769], ["Ga", 0.7456, 0.0, 0.1769], ["Ga", 0.5044, 0.75, 0.1769], ["Ga", 0.7456, 0.5, 0.1769], ["P", 0.125, 0.125, 0.1327], ["As", 0.375, 0.375, 0.1327], ["P", 0.125, 0.625, 0.1327], ["As", 0.375, 0.875, 0.1327], ["P", 0.625, 0.125, 0.1327], ["As", 0.875, 0.375, 0.1327], ["P", 0.625, 0.625, 0.1327], ["As", 0.875, 0.875, 0.1327], ["Ga", 0.0026, 0.0045, 0.0876], ["Ga", 0.2492, 0.2439, 0.089], ["Ga", 0.0015, 0.5016, 0.0896], ["Ga", 0.2437, 0.7512, 0.0913], ["Ga", 0.5114, 0.0024, 0.0865], ["Ga", 0.7492, 0.2456, 0.0825], ["Ga", 0.5079, 0.4934, 0.0871], ["Ga", 0.7503, 0.7502, 0.0872], ["P", 0.1241, 0.3734, 0.0502], ["As", 0.378, 0.1224, 0.0404], ["P", 0.1284, 0.8771, 0.0475], ["As", 0.3747, 0.6292, 0.0498], ["P", 0.6223, 0.3712, 0.0356], ["As", 0.8867, 0.1204, 0.0349], ["P", 0.6447, 0.8868, 0.0415], ["As", 0.8806, 0.6258, 0.0422], ["Ga", 0.0233, 0.2642, 0.9972], ["Ga", 0.2841, 0.9506, 0.0042], ["Ga", 0.0073, 0.7657, 0.0009], ["Ga", 0.2405, 0.5055, 0.0098], ["Ga", 0.4565, 0.2793, 0.9922], ["Ga", 0.786, 0.9767, 0.9843], ["Ga", 0.5146, 0.7506, 0.0106], ["Ga", 0.7357, 0.52, 0.9974], ["O", 0.6066, 0.855, 0.694], ["O", 0.4757, 0.3776, 0.8692], ["O", 0.8113, 0.8345, 0.4792], ["O", 0.9024, 0.8593, 0.9671], ["O", 0.7735, 0.4484, 0.5376], ["O", 0.6182, 0.645, 0.9818], ["O", 0.687, 0.8513, 0.8064], ["O", 0.7852, 0.536, 0.9401], ["O", 0.4155, 0.9648, 0.7678], ["O", 0.0804, 0.3677, 0.6496], ["O", 0.3952, 0.8366, 0.983], ["Hf", 0.1904, 0.396, 0.6043], ["Hf", 0.6511, 0.2036, 0.679], ["O", 0.2872, 0.5485, 0.6279], ["O", 0.4642, 0.7104, 0.6345], ["Hf", 0.7854, 0.3269, 0.5897], ["O", 0.151, 0.2259, 0.958], ["Hf", 0.3233, 0.5818, 0.7688], ["O", 0.1806, 0.999, 0.8077], ["Hf", 0.7216, 0.051, 0.593], ["O", 0.3946, 0.2425, 0.9363], ["O", 0.0012, 0.5258, 0.8886], ["O", 0.9768, 0.5052, 0.494], ["O", 0.1551, 0.485, 0.9593], ["O", 0.5797, 0.624, 0.5601], ["Hf", 0.8947, 0.3939, 0.9091], ["O", 0.9047, 0.3309, 0.9663], ["Ga", 0.8003, 0.5279, 0.6619], ["O", 0.1598, 0.7814, 0.6279], ["O", 0.8768, 0.9715, 0.5787], ["O", 0.0387, 0.2901, 0.729], ["O", 0.3443, 0.4427, 0.5586], ["Hf", 0.6793, 0.6783, 0.921], ["Ga", 0.39, 0.5297, 0.8763], ["O", 0.0217, 0.7949, 0.7783], ["O", 0.1216, 0.7121, 0.9658], ["O", 0.5326, 0.4222, 0.4998], ["O", 0.6886, 0.5687, 0.8059], ["O", 0.2691, 0.7628, 0.7811], ["O", 0.6261, 0.891, 0.5967], ["Hf", 0.0861, 0.4453, 0.8328], ["Ga", 0.4178, 0.2126, 0.8785], ["O", 0.9268, 0.1574, 0.8007], ["O", 0.9368, 0.9286, 0.8366], ["O", 0.136, 0.2488, 0.5655], ["O", 0.2569, 0.1384, 0.8734], ["O", 0.3103, 0.2287, 0.732], ["O", 0.4274, 0.1751, 0.8177], ["O", 0.1639, 0.6422, 0.7126], ["Hf", 0.9534, 0.2654, 0.6776], ["O", 0.3799, 0.1821, 0.5398], ["Hf", 0.2823, 0.1194, 0.5877], ["Hf", 0.1116, 0.9592, 0.6541], ["O", 0.9902, 0.0102, 0.5058], ["O", 0.5652, 0.8238, 0.9238], ["O", 0.5352, 0.7346, 0.7586], ["Ga", 0.2549, 0.3549, 0.9393], ["O", 0.8327, 0.7244, 0.7533], ["O", 0.8685, 0.4934, 0.6069], ["Ga", 0.3979, 0.3309, 0.5203], ["O", 0.6493, 0.2168, 0.6097], ["Hf", 0.1436, 0.6207, 0.9126], ["Hf", 0.5687, 0.7078, 0.8203], ["Hf", 0.4741, 0.9143, 0.6414], ["O", 0.2582, 0.968, 0.9465], ["O", 0.3433, 0.3586, 0.464], ["Hf", 0.0652, 0.136, 0.8373], ["Hf", 0.4072, 0.5998, 0.5811], ["Ga", 0.1799, 0.094, 0.9235], ["O", 0.7498, 0.3581, 0.8748], ["O", 0.9896, 0.0827, 0.6753], ["O", 0.4014, 0.5984, 0.7091], ["O", 0.1545, 0.2745, 0.8109], ["O", 0.4986, 0.0832, 0.6628], ["Hf", 0.9946, 0.1314, 0.5597], ["Hf", 0.0084, 0.7341, 0.7185], ["Hf", 0.2798, 0.6866, 0.6689], ["Hf", 0.7631, 0.1579, 0.7807], ["O", 0.9413, 0.4811, 0.7974], ["O", 0.0507, 0.7772, 0.8886], ["Ga", 0.8572, 0.8578, 0.7914], ["O", 0.7708, 0.7949, 0.8845], ["O", 0.3769, 0.9676, 0.5942], ["Hf", 0.3846, 0.8408, 0.9167], ["Ga", 0.8588, 0.9885, 0.6935], ["O", 0.0944, 0.5424, 0.5768], ["Ga", 0.3653, 0.1932, 0.6763], ["O", 0.0342, 0.7366, 0.5365], ["O", 0.414, 0.6092, 0.8249], ["O", 0.0114, 0.2992, 0.8712], ["O", 0.8052, 0.1763, 0.5482], ["O", 0.5076, 0.2941, 0.6977], ["O", 0.1352, 0.1651, 0.4663], ["Hf", 0.6394, 0.9576, 0.8753], ["Hf", 0.1346, 0.8046, 0.8288], ["O", 0.9186, 0.5685, 0.7016], ["Hf", 0.9278, 0.5665, 0.5512], ["O", 0.3035, 0.7075, 0.5518], ["O", 0.8028, 0.2054, 0.7171], ["O", 0.2461, 0.4433, 0.8863], ["O", 0.9237, 0.2252, 0.6104], ["Hf", 0.6287, 0.4214, 0.8389], ["O", 0.4781, 0.0456, 0.8866], ["O", 0.2488, 0.071, 0.6579], ["O", 0.1618, 0.6244, 0.8404], ["O", 0.6813, 0.5373, 0.7135], ["O", 0.1911, 0.4678, 0.7745], ["O", 0.0348, 0.0503, 0.8984], ["Hf", 0.9068, 0.8579, 0.5292], ["Ga", 0.286, 0.8847, 0.7417], ["Hf", 0.5956, 0.9254, 0.7524], ["O", 0.3202, 0.2687, 0.6251], ["O", 0.7734, 0.3543, 0.6583], ["O", 0.8131, 0.714, 0.5597], ["O", 0.6951, 0.6519, 0.6448], ["O", 0.6022, 0.1098, 0.7421], ["O", 0.6023, 0.1087, 0.4639], ["O", 0.7587, 0.0046, 0.9252], ["Ga", 0.155, 0.7032, 0.5753], ["O", 0.1429, 0.8863, 0.7122], ["Ga", 0.6478, 0.5344, 0.5156], ["O", 0.7455, 0.0459, 0.6553], ["Hf", 0.5673, 0.6701, 0.6964], ["O", 0.6862, 0.0725, 0.8306], ["O", 0.1152, 0.0229, 0.589], ["Ga", 0.6768, 0.7277, 0.5936], ["Hf", 0.8175, 0.5506, 0.7591], ["Hf", 0.9246, 0.8998, 0.9002], ["O", 0.3603, 0.4122, 0.9841], ["O", 0.6556, 0.3096, 0.789], ["Hf", 0.3555, 0.0037, 0.8305], ["O", 0.3946, 0.8946, 0.4646], ["O", 0.6423, 0.6152, 0.4655], ["O", 0.5822, 0.5921, 0.8783], ["O", 0.2695, 0.8763, 0.868], ["Ga", 0.1783, 0.3077, 0.7544], ["O", 0.4386, 0.432, 0.7754], ["O", 0.3623, 0.8456, 0.6888], ["O", 0.7983, 0.9742, 0.7491], ["O", 0.4896, 0.8558, 0.8472], ["O", 0.9407, 0.8518, 0.6755], ["Hf", 0.4756, 0.2677, 0.7632], ["O", 0.3369, 0.6633, 0.9111]]}, "structure_after_r2scan": {"lattice_angstrom": [[11.115, 0.0, 0.0], [0.0, 11.115, 0.0], [0.0, 0.0, 31.421]], "sites_fractional": [["Ga", 0.0426, 0.0421, 0.4505], ["Ga", 0.2416, 0.2538, 0.437], ["Ga", 0.9944, 0.4962, 0.4393], ["Ga", 0.2984, 0.8018, 0.4354], ["Ga", 0.4998, 0.9986, 0.4402], ["Ga", 0.6994, 0.2024, 0.4351], ["Ga", 0.4804, 0.4572, 0.4452], ["Ga", 0.7258, 0.7398, 0.443], ["P", 0.119, 0.3799, 0.396], ["As", 0.3728, 0.1261, 0.396], ["P", 0.1266, 0.8849, 0.4031], ["As", 0.3774, 0.6191, 0.4034], ["P", 0.6197, 0.3679, 0.3978], ["As", 0.8787, 0.1189, 0.4031], ["P", 0.6218, 0.871, 0.397], ["As", 0.8709, 0.6295, 0.3987], ["Ga", 0.9981, 0.2476, 0.3544], ["Ga", 0.2449, 0.0016, 0.3535], ["Ga", 0.0069, 0.752, 0.3555], ["Ga", 0.2454, 0.5052, 0.3543], ["Ga", 0.5011, 0.2462, 0.3521], ["Ga", 0.7463, 0.9961, 0.355], ["Ga", 0.5036, 0.7455, 0.3543], ["Ga", 0.7456, 0.4992, 0.3543], ["P", 0.125, 0.125, 0.3095], ["As", 0.375, 0.375, 0.3095], ["P", 0.125, 0.625, 0.3095], ["As", 0.375, 0.875, 0.3095], ["P", 0.625, 0.125, 0.3095], ["As", 0.875, 0.375, 0.3095], ["P", 0.625, 0.625, 0.3095], ["As", 0.875, 0.875, 0.3095], ["Ga", 0.0044, 0.0, 0.2653], ["Ga", 0.2456, 0.25, 0.2653], ["Ga", 0.0044, 0.5, 0.2653], ["Ga", 0.2456, 0.75, 0.2653], ["Ga", 0.5044, 0.0, 0.2653], ["Ga", 0.7456, 0.25, 0.2653], ["Ga", 0.5044, 0.5, 0.2653], ["Ga", 0.7456, 0.75, 0.2653], ["P", 0.125, 0.375, 0.2211], ["As", 0.375, 0.125, 0.2211], ["P", 0.125, 0.875, 0.2211], ["As", 0.375, 0.625, 0.2211], ["P", 0.625, 0.375, 0.2211], ["As", 0.875, 0.125, 0.2211], ["P", 0.625, 0.875, 0.2211], ["As", 0.875, 0.625, 0.2211], ["Ga", 0.0044, 0.25, 0.1769], ["Ga", 0.2456, 0.0, 0.1769], ["Ga", 0.0044, 0.75, 0.1769], ["Ga", 0.2456, 0.5, 0.1769], ["Ga", 0.5044, 0.25, 0.1769], ["Ga", 0.7456, 0.0, 0.1769], ["Ga", 0.5044, 0.75, 0.1769], ["Ga", 0.7456, 0.5, 0.1769], ["P", 0.125, 0.125, 0.1327], ["As", 0.375, 0.375, 0.1327], ["P", 0.125, 0.625, 0.1327], ["As", 0.375, 0.875, 0.1327], ["P", 0.625, 0.125, 0.1327], ["As", 0.875, 0.375, 0.1327], ["P", 0.625, 0.625, 0.1327], ["As", 0.875, 0.875, 0.1327], ["Ga", 0.0014, 0.0056, 0.0875], ["Ga", 0.2482, 0.2438, 0.0888], ["Ga", 0.9997, 0.5033, 0.0897], ["Ga", 0.2428, 0.7515, 0.0915], ["Ga", 0.5107, 0.0035, 0.0865], ["Ga", 0.7484, 0.2458, 0.0824], ["Ga", 0.5075, 0.4939, 0.0873], ["Ga", 0.7491, 0.7507, 0.0872], ["P", 0.1207, 0.3731, 0.0507], ["As", 0.3762, 0.1212, 0.0405], ["P", 0.1269, 0.8772, 0.0479], ["As", 0.3741, 0.6296, 0.0501], ["P", 0.621, 0.3711, 0.036], ["As", 0.8844, 0.121, 0.0349], ["P", 0.6431, 0.8877, 0.0417], ["As", 0.8787, 0.6266, 0.042], ["Ga", 0.0203, 0.2654, 0.9968], ["Ga", 0.2821, 0.9498, 0.0042], ["Ga", 0.0034, 0.7687, 0.0012], ["Ga", 0.2387, 0.5054, 0.0113], ["Ga", 0.4554, 0.2789, 0.9929], ["Ga", 0.7803, 0.9772, 0.9842], ["Ga", 0.5134, 0.7511, 0.0107], ["Ga", 0.7322, 0.5209, 0.9977], ["O", 0.6056, 0.8574, 0.6942], ["O", 0.4714, 0.3815, 0.8704], ["O", 0.8086, 0.8332, 0.4801], ["O", 0.8987, 0.8634, 0.9679], ["O", 0.776, 0.4494, 0.5378], ["O", 0.6158, 0.6443, 0.9827], ["O", 0.6847, 0.8532, 0.8072], ["O", 0.7825, 0.5369, 0.9408], ["O", 0.4136, 0.9652, 0.7691], ["O", 0.0815, 0.3656, 0.6489], ["O", 0.3917, 0.835, 0.9836], ["Hf", 0.1908, 0.396, 0.6039], ["Hf", 0.6492, 0.2041, 0.6778], ["O", 0.2893, 0.5455, 0.629], ["O", 0.4642, 0.7094, 0.6352], ["Hf", 0.7866, 0.3282, 0.5895], ["O", 0.1504, 0.2274, 0.9589], ["Hf", 0.3248, 0.5783, 0.7686], ["O", 0.1768, 0.0009, 0.8097], ["Hf", 0.7211, 0.0518, 0.592], ["O", 0.3946, 0.2444, 0.9373], ["O", 0.9988, 0.5241, 0.8891], ["O", 0.9799, 0.5052, 0.4945], ["O", 0.155, 0.4884, 0.9604], ["O", 0.5813, 0.6202, 0.5615], ["Hf", 0.888, 0.3945, 0.9084], ["O", 0.9017, 0.3294, 0.9653], ["Ga", 0.8021, 0.5314, 0.6618], ["O", 0.1593, 0.7799, 0.6291], ["O", 0.8749, 0.9717, 0.5781], ["O", 0.0355, 0.2947, 0.7287], ["O", 0.3469, 0.4415, 0.5588], ["Hf", 0.6762, 0.6795, 0.9214], ["Ga", 0.3835, 0.5311, 0.8759], ["O", 0.0207, 0.8081, 0.7814], ["O", 0.1132, 0.7159, 0.9644], ["O", 0.537, 0.4185, 0.5004], ["O", 0.687, 0.5709, 0.8056], ["O", 0.2717, 0.7613, 0.7808], ["O", 0.6253, 0.8911, 0.5967], ["Hf", 0.084, 0.4413, 0.8332], ["Ga", 0.4165, 0.2162, 0.8792], ["O", 0.9226, 0.1651, 0.7998], ["O", 0.9145, 0.9483, 0.839], ["O", 0.1356, 0.2483, 0.5655], ["O", 0.2564, 0.1424, 0.8742], ["O", 0.3088, 0.2296, 0.7323], ["O", 0.4244, 0.1807, 0.8177], ["O", 0.164, 0.6439, 0.7146], ["Hf", 0.9523, 0.2657, 0.6772], ["O", 0.3799, 0.1812, 0.5404], ["Hf", 0.2806, 0.119, 0.5877], ["Hf", 0.1105, 0.9594, 0.6547], ["O", 0.9928, 0.0093, 0.506], ["O", 0.5643, 0.8253, 0.9261], ["O", 0.5351, 0.7371, 0.7586], ["Ga", 0.2539, 0.3566, 0.9405], ["O", 0.8377, 0.7246, 0.7568], ["O", 0.8705, 0.4953, 0.6072], ["Ga", 0.401, 0.3294, 0.5205], ["O", 0.65, 0.2185, 0.6094], ["Hf", 0.1394, 0.6203, 0.9128], ["Hf", 0.5678, 0.7097, 0.8205], ["Hf", 0.4733, 0.9132, 0.6409], ["O", 0.2587, 0.9707, 0.9466], ["O", 0.3458, 0.3589, 0.4646], ["Hf", 0.0552, 0.1337, 0.8379], ["Hf", 0.4078, 0.5983, 0.5818], ["Ga", 0.1792, 0.0962, 0.9237], ["O", 0.7422, 0.3643, 0.8737], ["O", 0.989, 0.0831, 0.6763], ["O", 0.4017, 0.5976, 0.7096], ["O", 0.1483, 0.2702, 0.8111], ["O", 0.497, 0.0826, 0.6621], ["Hf", 0.9944, 0.1314, 0.5592], ["Hf", 0.0088, 0.7386, 0.7212], ["Hf", 0.2784, 0.6836, 0.6697], ["Hf", 0.7598, 0.1602, 0.7801], ["O", 0.9406, 0.4814, 0.7979], ["O", 0.0475, 0.7789, 0.8859], ["Ga", 0.8552, 0.8633, 0.793], ["O", 0.7695, 0.7944, 0.8855], ["O", 0.3722, 0.9656, 0.5948], ["Hf", 0.3849, 0.8417, 0.917], ["Ga", 0.8561, 0.9907, 0.6937], ["O", 0.0956, 0.5441, 0.5778], ["Ga", 0.3637, 0.1929, 0.6762], ["O", 0.0352, 0.7379, 0.537], ["O", 0.4119, 0.611, 0.8249], ["O", 0.0046, 0.2974, 0.8714], ["O", 0.8066, 0.1787, 0.5478], ["O", 0.5056, 0.2945, 0.6967], ["O", 0.1378, 0.1641, 0.4673], ["Hf", 0.6392, 0.9611, 0.8746], ["Hf", 0.1438, 0.7999, 0.8286], ["O", 0.9182, 0.5741, 0.7024], ["Hf", 0.9294, 0.5687, 0.5514], ["O", 0.3048, 0.707, 0.5532], ["O", 0.7998, 0.2034, 0.7161], ["O", 0.2415, 0.4426, 0.8873], ["O", 0.9236, 0.2244, 0.6104], ["Hf", 0.6208, 0.4247, 0.8372], ["O", 0.4772, 0.0495, 0.8863], ["O", 0.2476, 0.0705, 0.6591], ["O", 0.1628, 0.6207, 0.8407], ["O", 0.6812, 0.5408, 0.7138], ["O", 0.194, 0.4635, 0.7759], ["O", 0.0341, 0.0499, 0.8998], ["Hf", 0.9074, 0.8584, 0.5287], ["Ga", 0.2884, 0.8841, 0.7413], ["Hf", 0.5947, 0.9269, 0.7524], ["O", 0.3188, 0.2677, 0.6251], ["O", 0.7742, 0.3569, 0.6583], ["O", 0.8146, 0.7155, 0.5603], ["O", 0.697, 0.6557, 0.645], ["O", 0.5975, 0.1112, 0.7417], ["O", 0.6038, 0.1071, 0.4649], ["O", 0.7527, 0.0074, 0.9257], ["Ga", 0.1555, 0.705, 0.5757], ["O", 0.1431, 0.8877, 0.7134], ["Ga", 0.6491, 0.5336, 0.5158], ["O", 0.7445, 0.0455, 0.6544], ["Hf", 0.5669, 0.6721, 0.6963], ["O", 0.6775, 0.0763, 0.8289], ["O", 0.1121, 0.0235, 0.5905], ["Ga", 0.6775, 0.7282, 0.5933], ["Hf", 0.8167, 0.5511, 0.7597], ["Hf", 0.9232, 0.9, 0.9003], ["O", 0.3568, 0.4097, 0.9868], ["O", 0.6542, 0.3115, 0.788], ["Hf", 0.3518, 0.01, 0.831], ["O", 0.3953, 0.8933, 0.4657], ["O", 0.6404, 0.6156, 0.4664], ["O", 0.5809, 0.5957, 0.8779], ["O", 0.2706, 0.8778, 0.868], ["Ga", 0.1749, 0.305, 0.7548], ["O", 0.4443, 0.4324, 0.7769], ["O", 0.3623, 0.8436, 0.6888], ["O", 0.7945, 0.9747, 0.7492], ["O", 0.4904, 0.8553, 0.8498], ["O", 0.9398, 0.8528, 0.6778], ["Hf", 0.4752, 0.2669, 0.7625], ["O", 0.3332, 0.6639, 0.9112]]}, "definitions": "The barrier for holes is the channel's valence edge less the insulator's, and that for electrons is the insulator's conduction edge less the channel's. By our own rule, the glass's valence edge passes over one filled level for every 20 anions, which in oxides usually puts it 0.2 to 0.7 eV under the highest, and with nitrogen can put it further. Its conduction edge passes over up to as many empty levels that are spread over fewer than ten atoms.", "run_times": ["r²SCAN and HSE06 on the channel's crystal in our DFT code (8 atoms): 49 s on 16 vCPUs (AMD EPYC).", "melt, quench and vibrations of the glass with PET-MAD, 6 runs (114 atoms): 1,248 to 3,515 s each on 4 vCPUs (AMD EPYC, Intel Xeon).", "r²SCAN relaxation of the glass in our DFT code, 6 runs (114 atoms): 141 to 385 s each on 16 vCPUs (AMD EPYC).", "levels of the glass in our DFT code, once with HSE06 and twice with dielectric-dependent PBE0, 6 runs (114 atoms): 635 to 1,113 s each on 16 vCPUs (AMD EPYC, Intel Xeon).", "melt and quench of the insulator on the channel with PET-MAD, 10 runs (231 atoms): 553 to 1,708 s each on 16 vCPUs (AMD EPYC, Intel Xeon).", "r²SCAN relaxation of the stack in our DFT code, 10 runs (231 atoms): 288 to 601 s each on 16 vCPUs (AMD EPYC, Intel Xeon)."]}